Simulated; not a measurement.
{"material": "amorphous Sb₂₉Ge₂₀Te₄₄Se₇", "nominal_atomic_percent": {"Ge": 20.0, "Sb": 29.0, "Se": 7.0, "Te": 44.0}, "how_its_cells_were_made": "A learned potential (a NEP) cooled 6 melts of about 100 atoms (starting temperature 1200 K) at 0.7 to 2.1 K/ps, under 0.3 GPa, and another, PET-MAD, annealed them. VASP, in r²SCAN+rVV10 without spin, then relaxed each glass's atoms and volume at 0 K. The melts were cooled under a load, which was chosen to bring six trial glasses near their measured densities. So fast a quench leaves more disorder than a real glass has, and the composition may really crystallise or unmix.", "cell": "Number 6 of 6. One cell's values scatter about the glass's.", "atoms_in_the_cell": {"Ge": 20, "Sb": 30, "Se": 7, "Te": 45}, "structure": {"method": "A learned potential's quench, last relaxed in r²SCAN+rVV10 by our DFT code.", "cubic_cell_side_angstrom": 14.935, "positions_angstrom": {"Ge": [[7.42, 0.35, 8.33], [13.78, 12.84, 10.46], [1.36, 0.96, 12.19], [13.05, 5.7, 7.66], [4.64, 14.15, 13.28], [0.6, 0.53, 7.7], [9.07, 9.27, 7.08], [7.23, 1.03, 11.86], [1.3, 5.24, 14.35], [5.99, 2.4, 5.02], [2.37, 4.42, 1.52], [1.35, 11.04, 4.59], [2.61, 7.53, 11.26], [2.96, 9.51, 12.95], [1.89, 0.25, 1.22], [13.65, 2.15, 0.54], [0.69, 4.57, 5.25], [5.17, 10.11, 5.81], [9.98, 3.27, 11.96], [3.91, 2.46, 6.58]], "Sb": [[3.66, 8.39, 0.38], [13.24, 14.81, 6.15], [1.48, 11.73, 13.63], [13.22, 7.43, 10.85], [9.47, 1.86, 5.03], [5.06, 3.66, 1.52], [8.19, 5.22, 4.58], [13.93, 9.86, 7.81], [9.27, 13.12, 14.92], [8.2, 9.22, 14.16], [12.28, 1.8, 4.26], [5.91, 3.23, 10.93], [9.95, 11.53, 11.0], [11.48, 5.6, 14.63], [1.67, 3.84, 9.32], [12.73, 10.26, 13.6], [5.92, 10.17, 0.79], [6.55, 8.28, 11.29], [14.9, 8.03, 2.37], [2.59, 10.16, 8.52], [9.3, 5.36, 8.67], [11.91, 12.36, 5.08], [9.47, 14.09, 3.97], [12.92, 12.66, 2.38], [8.64, 10.8, 3.73], [11.59, 1.17, 8.18], [9.74, 7.22, 3.07], [11.38, 0.14, 2.05], [3.6, 13.61, 6.75], [3.11, 5.19, 12.38]], "Se": [[1.51, 10.1, 2.21], [4.85, 11.36, 8.05], [7.95, 11.88, 13.07], [7.69, 11.24, 6.13], [11.97, 7.87, 8.55], [9.53, 1.05, 11.23], [14.24, 6.54, 5.71]], "Te": [[9.68, 14.01, 7.99], [10.8, 4.81, 6.36], [0.78, 6.93, 9.4], [2.44, 8.81, 6.04], [7.24, 3.1, 8.36], [14.51, 9.92, 11.27], [3.59, 1.66, 13.67], [13.26, 9.85, 5.06], [3.51, 1.51, 9.05], [0.8, 12.26, 7.67], [14.17, 3.92, 13.5], [3.43, 12.81, 0.45], [3.96, 12.2, 4.3], [12.13, 5.59, 2.42], [7.02, 0.44, 14.4], [2.18, 13.34, 11.42], [11.97, 11.79, 8.6], [5.36, 5.26, 3.84], [6.25, 14.07, 10.35], [2.98, 4.94, 7.02], [12.13, 12.88, 12.82], [0.63, 2.72, 2.38], [10.28, 10.37, 0.83], [5.08, 10.6, 11.93], [7.31, 7.22, 6.87], [0.4, 13.8, 3.21], [8.7, 6.47, 0.58], [11.62, 4.34, 10.3], [4.72, 1.26, 2.94], [2.06, 0.91, 5.41], [2.12, 6.37, 3.3], [10.63, 2.9, 14.42], [7.92, 10.12, 9.42], [0.24, 7.63, 14.47], [4.56, 7.36, 9.47], [14.84, 14.89, 14.3], [8.79, 3.08, 2.62], [6.27, 14.66, 6.04], [10.7, 8.98, 11.98], [5.18, 6.44, 13.85], [7.93, 4.89, 12.05], [6.68, 8.78, 3.13], [7.32, 12.97, 2.23], [13.13, 0.56, 10.43], [14.44, 3.03, 7.64]]}}, "density": {"method": "The volume that VASP's r²SCAN+rVV10 gave after the learned potential's quench.", "known_error": "It was about 4% under the measured density in 32 chalcogenide glasses and films.", "g_per_cm3": 5.68}, "thermal_conductivity": {"method": "Calculated by the harmonic theory of Allen and Feldman, in r²SCAN+rVV10 without spin, by our plane-wave PAW DFT code. That relaxed the cell's atoms again at its volume, to 0.003 eV/Å, and found its force constants by perturbation theory, at 300 eV and Γ. They were interpolated to 4×4×4 wavevectors. The long-ranged forces of the Born charges are left out in this cell, where the filled and empty levels at that k-point, which may be a defect's, lie within 0.5 eV, and the levels there are smeared by 0.05 eV. A mode's diffusivity sums its couplings to the others by the heat flux, and we gave that sum's delta function a Gaussian's standard deviation of 0.29 meV, which is four spacings of the lower half of the modes. The modes have Bose–Einstein statistics, and the structure is frozen at every temperature. Anharmonicity, the long free paths of sound waves, any electrons' heat and a film's interfaces are left out.", "known_error": "It usually reads low, and it failed its check on changes. For about 35 chalcogenide glasses and films at room temperature, it gave a median of about 0.75 of the measured value, and 0.6 to 1.15 for eight in ten. Most bulk selenides read about 0.7, as did Ge₂Sb₂Te₅, the best-measured film, while one laboratory's films and two Te-rich glasses mostly read high. It followed the changes among bulk Ge–Ga–Se glasses, but among like tellurides it did worse than assuming none. Other temperatures are unchecked, and many such glasses soften or crystallise below 600 K.", "at_300_k_w_per_m_k": 0.148, "along_x_y_and_z_at_300_k_w_per_m_k": [0.155, 0.148, 0.141], "by_temperature_w_per_m_k": {"100 K": 0.139, "150 K": 0.144, "200 K": 0.146, "250 K": 0.147, "300 K": 0.148, "400 K": 0.149, "500 K": 0.149, "600 K": 0.149}}, "notes_on_the_results": {"remarks": ["3 of the 6 melts showed Bragg peaks at first, and ended amorphous only when cooled again, faster."]}, "run_times": ["r²SCAN+rVV10 relaxation, perturbation theory and Allen–Feldman sums in our DFT code (102 atoms): 3,109 s on 16 vCPUs (AMD EPYC)."]}